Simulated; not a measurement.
{"formula": "TlEuMo2O8", "space_group": "Pbcn", "property": "magnetic ordering temperature, exchange couplings and magnons", "method": {"name": "r²SCAN+U (U = 5.4 eV on Eu) linear response, with a classical Monte Carlo", "program": "The DFT code and UppASD 6.0.2", "known_error": "Our tests had too few crystals with such spins to give its error."}, "notes": ["These values belong to the calculated collinear order, which may well not be the real one, and another order would have others.", "The spins are turned slightly, with all the electrons free to relax, and the energy is mapped on E = −Σ J e·e over pairs of unit vectors, so a positive J favours parallel spins.", "The response is on a k-mesh of 24 points, with 492 empty bands and a smearing of 0.05 eV.", "The Curie–Weiss temperature is much rougher than an ordering temperature, and can have the wrong sign where couplings compete.", "With the same couplings, quantum spins S would have mean-field and Curie–Weiss temperatures (S + 1)/S times as large as these classical ones.", "The model leaves out the spins' dipolar energy, which matters where they order at a few kelvin.", "With a U the couplings and magnons may still be too strong. Classical spins order too low, which can hide that in the temperature.", "The values leave out spin–orbit coupling.", "The remaining notes are on the crystal's structure and ground state.", "r²SCAN puts Eu's filled 4f levels too high, which narrows the gap of a compound of divalent Eu or closes it, and its volume can be 5% too small. It also binds trivalent Eu too weakly, by about 0.6 eV for each Eu atom beyond its usual error, in our test against measurement.", "Beside the open 4f shell of trivalent Ce, Eu or Yb, the gap in r²SCAN usually opens at the 4f levels, and was 4 to 8 times too narrow in our tests on five oxides.", "r²SCAN can choose the wrong magnetic order, or give one to a crystal that really has none."], "caution": "Some of these results are doubtful; see the notes after them.", "structure": {"cell": {"a": 5.148, "b": 18.705, "c": 8.063}, "sites": [["Tl", "4c", 0, 0.2308, 0.25], ["Eu", "4c", 0, 0.9926, 0.25], ["Mo", "8d", 0.0197, 0.4, 0.5195], ["O", "8d", 0.1077, 0.3146, 0.9736], ["O", "8d", 0.224, 0.4003, 0.3439], ["O", "8d", 0.2378, 0.4086, 0.6922], ["O", "8d", 0.2448, 0.4653, 0.005]], "relaxed_in": "r²SCAN", "starting_structure": "a calculated one from the Materials Project"}, "values": {"curie_temperature_K": null}, "ground_state": {"method": "r²SCAN", "program": "dft", "energy_above_hull_meV_per_atom": 0, "magnetic_order": "ferromagnetic", "kind_of_order_is_decided_in_this_method": false}, "notes_on_the_results": {"notes": ["None of the figures below is given as a value, since its Eu has the moment of the trivalent ion, whose real orbital moment cancels its spin, so that the real crystal may lack the model's spins on Eu.", "In this calculation it is an insulator. Its spins are Eu 6.00 μB, with what they induce around them.", "The chief couplings in meV, each with the first atom's number of such neighbours: Eu–Eu +0.01 (2 at 4.04 Å), +0.02 (2 at 5.15 Å).", "All of one atom's couplings add up to: Eu +0.04 meV. The model fades them out between 7 and 14 Å, and each sum is of the faded ones, though the chief couplings are given whole. Couplings that aren't listed change these sums markedly.", "Cooled in UppASD, the model ends in a spiral or canted state, under 0.01 meV per spin below this order. That gain is 16.6% of the cooled state's energy. In that state the Eu–Eu pairs at 4.04 Å that are parallel in this order have a mean cosine of −0.22, and the Eu–Eu pairs at 6.54 Å that are parallel in this order have a mean cosine of −0.22.", "In a classical Monte Carlo (UppASD) the cooled state orders at 0.03 K, against 0.18 K in mean field. That state isn't the collinear order that was calculated. Couplings from small turns may not hold so far from the calculated order, so they suggest only that turning some spins would lower it. In one direction its order has next to no stiffness, since its layers or chains are hardly coupled or since couplings cancel, and a lone layer or chain of such spins never quite orders. So the Monte Carlo's figure is only an estimate: the temperature at which the order spreads across the finite sample that was simulated, or across one of its layers. Whether and where the real crystal orders would depend on its anisotropy and on quantum fluctuations, which are left out. The Curie–Weiss temperature is +0.15 K for these classical spins.", "In our tests this response put near neighbours' couplings up to about 4 meV too far in favour of the order that it started from. With couplings as weak as these, that can decide whether the order is stable, and raise its temperature and its magnons' energies and speeds.", "The remaining notes are on the crystal's structure and ground state.", "Its Eu has a moment of about 6 μB, which marks it as trivalent, or nearly so. The real trivalent ion has no moment in its ground state, since its orbital moment, which is left out here, cancels its spin. r²SCAN also puts its one empty majority-spin 4f level at or just above the Fermi level, which closes any real gap or makes it far too narrow.", "The magnetic order is undecided, since the lowest states are too close to rank with confidence.", "The ground state's band edges weren't searched for again with spin–orbit coupling, so its gap with that may be too wide."]}, "run_times": {"this_property": ["r²SCAN+U single point (48 atoms, 24 k-points, spin-polarised, light settings): 22 s on 16 vCPUs (AMD EPYC).", "r²SCAN+U single point with exchange couplings (48 atoms, 24 k-points, spin-polarised): 12 min on 32 vCPUs (Intel Xeon).", "UppASD, classical Heisenberg Monte Carlo temperature scan with the model's ground state (4 spins and 124 couplings per cell, supercells of some thousands of spins): 22 s on 16 vCPUs (AMD EPYC).", "Together these used 6.6 vCPU-hours."]}}